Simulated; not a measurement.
{"formula": "TiFeRhAl", "space_group": "F-43m", "property": "band gap under pressure", "method": {"name": "r²SCAN, from cells of slightly less and more volume with the shape and atoms relaxed, at 0 K", "program": "dft", "known_error": "In our tests of r²SCAN on nine mostly stiff crystals without moments, the gap's dE/d ln V was on average 1.0 eV from the measured one and its dE/dP 7 meV per GPa, though a soft crystal's error per GPa can be many times that."}, "notes": ["The remaining notes are on the crystal's structure and ground state.", "In an intermetallic compound, boride, carbide or silicide of a transition metal, the gap in r²SCAN can be too wide as well as too narrow."], "caution": "Some of these results are doubtful; see the notes after them.", "structure": {"cell": {"a": 5.924}, "sites": [["Ti", "4a", 0, 0, 0], ["Fe", "4c", 0.25, 0.25, 0.25], ["Rh", "4d", 0.75, 0.75, 0.75], ["Al", "4b", 0.5, 0.5, 0.5]], "relaxed_in": "r²SCAN", "starting_structure": "a calculated one from the Open Quantum Materials Database"}, "values": {"gap_slope_with_pressure_meV_per_GPa": 3.1, "gap_slope_with_log_volume_eV": -0.66, "least_direct_gap_slope_with_log_volume_eV": -0.79, "hydrostatic_bulk_modulus_GPa": 212}, "ground_state": {"method": "r²SCAN", "program": "dft", "energy_above_hull_meV_per_atom": 0, "band_gap_eV": 0.38, "magnetic_order": "none"}, "notes_on_the_results": {"notes": ["With 1% less and more volume (steps of 0.01 in ln V), and the shape and atoms relaxed, the pressure changes by +2.17 and −2.07 GPa, which is a bulk modulus of 212 GPa.", "The r²SCAN gap changes by +7 meV when squeezed and by −7 meV when stretched, so dE/d ln V is −0.66 eV and dE/dP is 3.1 meV per GPa.", "The least direct gap changes by +8 meV when squeezed and by −8 meV when stretched, so its dE/d ln V is −0.79 eV and its dE/dP is 3.7 meV per GPa.", "A slope of under 1 eV in the volume is within the method's error, so even its sign is unsure."]}, "run_times": {"this_property": ["r²SCAN relaxation in a fixed cell, 3 runs (4 atoms, 9×9×9 k-mesh, 1 step): 7 to 8 s each on 4 vCPUs (AMD EPYC), summing to 23 s.", "r²SCAN single point with band energies, 3 runs (4 atoms, 432 k-points, bands at 33 k-points): 6 s each on 4 vCPUs (AMD EPYC), summing to 18 s.", "Together these used 2.7 vCPU-minutes."]}}